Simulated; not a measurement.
{"series": "A molecule breaks one of a surface atom's bonds (the etchant: HBr; the proton's relay: none; the surface: Ge(111), with one Br on each top Ge atom; the site: 1; the atom's end groups at first: Br; the kind of bond: one to the solid; the earlier steps' gas: HBr)", "what_changes": "the number of earlier steps on that atom", "about": "These values are gathered from the members' own records, and the series may have further members that aren't given here. A pair of members is compared in the methods that have both. The methods disagree on it if two put it in opposite orders, each by more than any stated margin, and it's otherwise too close to tell if one is within that margin. Signs are counted likewise. A percentage is null where the mean size is within the margin. Agreement between methods doesn't show that they're right.", "quantities": [{"quantity": "the adsorption energy, in eV", "methods_and_checks": [{"for": ["0, (*Ge)₃GeBr, bond to *Ge (a back bond)"], "about": "Plane-wave PAW DFT on slabs in VASP 6.6.1, with no zero-point terms. A learned potential proposed the structures, r²SCAN+rVV10 converged them, and any other method is a single point on those. Where 17 saddles from the same search were set against experiments, mostly for small molecules on silicon and metals, r²SCAN+rVV10's energy from the gas was off by 0.38 eV on average (70% of their mean size), and too low in 16. Against seven measured activation energies of eliminations from silanes, halodisilanes and germanes in the gas, r²SCAN+rVV10 with zero-point terms was off by 0.18 eV on average (8%), and missed our mark on the changes between like reactions (0.28 eV off, or about 100% of their mean size). On those molecules ωB97M-V (7%) and CCSD(T) (5%) met our marks. The highest step of one atom's removal didn't predict the measured activation energies of eight whole etches of Si and SiO₂, and missed our mark. Three of those, all by halogens or their atoms, had a stage for which no path to a stable product was found, and the other five were off by 0.8 eV on average (about 80%). These checks, and any counts of repeated searches, are from calculations in our DFT code, another code. The quickest 26 of 28 steps that were searched afresh in both codes had the same sort of outcome, though in one a search found only a part of the path. Their r²SCAN+rVV10 barriers and other energies differed by a mean 0.018 eV (under 2%), and by at most 0.05 eV but for two reaction energies (0.13 and 0.28 eV), whose searches probably found different products. The other 2 weren't compared. RPBE has no dispersion term, so can put a state that dispersion binds, as it does a large adsorbed molecule, far too high. The methods' agreement is therefore also counted without it. A value “on a cluster” is a hybrid's on the slab, corrected to the named method on a cluster that is cut from it, and so isn't independent of that hybrid's."}, {"for": ["1, (*Ge)₂GeBr₂, bond to *Ge (a back bond)"], "about": "Plane-wave PAW DFT on slabs in VASP 6.6.1, with no zero-point terms. A learned potential proposed the structures, r²SCAN+rVV10 converged them, and any other method is a single point on those. Where 17 saddles from the same search were set against experiments, mostly for small molecules on silicon and metals, r²SCAN+rVV10's energy from the gas was off by 0.38 eV on average (70% of their mean size), and too low in 16. Against seven measured activation energies of eliminations from silanes, halodisilanes and germanes in the gas, r²SCAN+rVV10 with zero-point terms was off by 0.18 eV on average (8%), and missed our mark on the changes between like reactions (0.28 eV off, or about 100% of their mean size). On those molecules ωB97M-V (7%) and CCSD(T) (5%) met our marks. The highest step of one atom's removal didn't predict the measured activation energies of eight whole etches of Si and SiO₂, and missed our mark. Three of those, all by halogens or their atoms, had a stage for which no path to a stable product was found, and the other five were off by 0.8 eV on average (about 80%). These checks, and any counts of repeated searches, are from calculations in our DFT code, another code. The quickest 26 of 28 steps that were searched afresh in both codes had the same sort of outcome, though in one a search found only a part of the path. Their r²SCAN+rVV10 barriers and other energies differed by a mean 0.018 eV (under 2%), and by at most 0.05 eV but for two reaction energies (0.13 and 0.28 eV), whose searches probably found different products. The other 2 weren't compared. RPBE has no dispersion term, so can put a state that dispersion binds, as it does a large adsorbed molecule, far too high. The methods' agreement is therefore also counted without it."}], "members": [{"member": "0, (*Ge)₃GeBr, bond to *Ge (a back bond)", "r²SCAN+rVV10": -0.2, "HSE06-D3(BJ)": -0.22, "rev-vdW-DF2": -0.19, "RPBE": 0.05, "ωB97M-V on a cluster": -0.2}, {"member": "1, (*Ge)₂GeBr₂, bond to *Ge (a back bond)", "note": "Its own record lists a doubt. Its layer is crowded, and the value includes that strain or its relief.", "r²SCAN+rVV10": -0.23, "HSE06-D3(BJ)": -0.27, "rev-vdW-DF2": -0.23, "RPBE": 0.06}], "agreement": {"margin": 0.03, "all methods but RPBE and ωB97M-V on a cluster": {"on_each_member's_sign": {"agree": 2, "disagree": 0}, "on_each_pair's_order": {"agree": 0, "disagree": 0, "too_close_to_tell": 1}}, "all methods": {"on_each_member's_sign": {"agree": 0, "disagree": 2}, "on_each_pair's_order": {"agree": 0, "disagree": 0, "too_close_to_tell": 1}}, "HSE06-D3(BJ) against r²SCAN+rVV10": {"on_each_member's_sign": {"agree": 2, "disagree": 0}, "on_each_pair's_order": {"agree": 0, "disagree": 0, "too_close_to_tell": 1}, "mean_difference": -0.03, "mean_absolute_difference_as_percent_of_the_mean_size": 14.0, "mean_absolute_difference_in_changes_between_members_as_percent_of_their_mean_size": null}, "rev-vdW-DF2 against r²SCAN+rVV10": {"on_each_member's_sign": {"agree": 2, "disagree": 0}, "on_each_pair's_order": {"agree": 0, "disagree": 0, "too_close_to_tell": 1}, "mean_difference": 0.005, "mean_absolute_difference_as_percent_of_the_mean_size": 2.3, "mean_absolute_difference_in_changes_between_members_as_percent_of_their_mean_size": null}, "RPBE against r²SCAN+rVV10": {"on_each_member's_sign": {"agree": 0, "disagree": 2}, "on_each_pair's_order": {"agree": 0, "disagree": 0, "too_close_to_tell": 1}, "mean_difference": 0.27, "mean_absolute_difference_as_percent_of_the_mean_size": 125.6, "mean_absolute_difference_in_changes_between_members_as_percent_of_their_mean_size": null}}}, {"quantity": "the reaction energy, in eV", "methods_and_checks": [{"for": ["0, (*Ge)₃GeBr, bond to *Ge (a back bond)"], "about": "Plane-wave PAW DFT on slabs in VASP 6.6.1, with no zero-point terms. A learned potential proposed the structures, r²SCAN+rVV10 converged them, and any other method is a single point on those. Where 17 saddles from the same search were set against experiments, mostly for small molecules on silicon and metals, r²SCAN+rVV10's energy from the gas was off by 0.38 eV on average (70% of their mean size), and too low in 16. Against seven measured activation energies of eliminations from silanes, halodisilanes and germanes in the gas, r²SCAN+rVV10 with zero-point terms was off by 0.18 eV on average (8%), and missed our mark on the changes between like reactions (0.28 eV off, or about 100% of their mean size). On those molecules ωB97M-V (7%) and CCSD(T) (5%) met our marks. The highest step of one atom's removal didn't predict the measured activation energies of eight whole etches of Si and SiO₂, and missed our mark. Three of those, all by halogens or their atoms, had a stage for which no path to a stable product was found, and the other five were off by 0.8 eV on average (about 80%). These checks, and any counts of repeated searches, are from calculations in our DFT code, another code. The quickest 26 of 28 steps that were searched afresh in both codes had the same sort of outcome, though in one a search found only a part of the path. Their r²SCAN+rVV10 barriers and other energies differed by a mean 0.018 eV (under 2%), and by at most 0.05 eV but for two reaction energies (0.13 and 0.28 eV), whose searches probably found different products. The other 2 weren't compared. RPBE has no dispersion term, so can put a state that dispersion binds, as it does a large adsorbed molecule, far too high. The methods' agreement is therefore also counted without it. A value “on a cluster” is a hybrid's on the slab, corrected to the named method on a cluster that is cut from it, and so isn't independent of that hybrid's."}, {"for": ["1, (*Ge)₂GeBr₂, bond to *Ge (a back bond)"], "about": "Plane-wave PAW DFT on slabs in VASP 6.6.1, with no zero-point terms. A learned potential proposed the structures, r²SCAN+rVV10 converged them, and any other method is a single point on those. Where 17 saddles from the same search were set against experiments, mostly for small molecules on silicon and metals, r²SCAN+rVV10's energy from the gas was off by 0.38 eV on average (70% of their mean size), and too low in 16. Against seven measured activation energies of eliminations from silanes, halodisilanes and germanes in the gas, r²SCAN+rVV10 with zero-point terms was off by 0.18 eV on average (8%), and missed our mark on the changes between like reactions (0.28 eV off, or about 100% of their mean size). On those molecules ωB97M-V (7%) and CCSD(T) (5%) met our marks. The highest step of one atom's removal didn't predict the measured activation energies of eight whole etches of Si and SiO₂, and missed our mark. Three of those, all by halogens or their atoms, had a stage for which no path to a stable product was found, and the other five were off by 0.8 eV on average (about 80%). These checks, and any counts of repeated searches, are from calculations in our DFT code, another code. The quickest 26 of 28 steps that were searched afresh in both codes had the same sort of outcome, though in one a search found only a part of the path. Their r²SCAN+rVV10 barriers and other energies differed by a mean 0.018 eV (under 2%), and by at most 0.05 eV but for two reaction energies (0.13 and 0.28 eV), whose searches probably found different products. The other 2 weren't compared. RPBE has no dispersion term, so can put a state that dispersion binds, as it does a large adsorbed molecule, far too high. The methods' agreement is therefore also counted without it."}], "members": [{"member": "0, (*Ge)₃GeBr, bond to *Ge (a back bond)", "r²SCAN+rVV10": 1.97, "HSE06-D3(BJ)": 1.84, "rev-vdW-DF2": 1.84, "RPBE": 2.9, "ωB97M-V on a cluster": 1.84}, {"member": "1, (*Ge)₂GeBr₂, bond to *Ge (a back bond)", "note": "Its own record lists a doubt. Its layer is crowded, and the value includes that strain or its relief. It's to the lowest product found. The last earlier step costs about 1 eV or more in r²SCAN+rVV10, and the values here include the relief of any strain that it left.", "r²SCAN+rVV10": 0.3, "HSE06-D3(BJ)": 0.43, "rev-vdW-DF2": 0.14, "RPBE": 0.8}], "agreement": {"margin": 0.03, "all methods but RPBE and ωB97M-V on a cluster": {"on_each_member's_sign": {"agree": 2, "disagree": 0}, "on_each_pair's_order": {"agree": 1, "disagree": 0}}, "all methods": {"on_each_member's_sign": {"agree": 2, "disagree": 0}, "on_each_pair's_order": {"agree": 1, "disagree": 0}}, "HSE06-D3(BJ) against r²SCAN+rVV10": {"on_each_member's_sign": {"agree": 2, "disagree": 0}, "on_each_pair's_order": {"agree": 1, "disagree": 0}, "mean_difference": 0.0, "mean_absolute_difference_as_percent_of_the_mean_size": 11.5, "mean_absolute_difference_in_changes_between_members_as_percent_of_their_mean_size": 15.6}, "rev-vdW-DF2 against r²SCAN+rVV10": {"on_each_member's_sign": {"agree": 2, "disagree": 0}, "on_each_pair's_order": {"agree": 1, "disagree": 0}, "mean_difference": -0.145, "mean_absolute_difference_as_percent_of_the_mean_size": 12.8, "mean_absolute_difference_in_changes_between_members_as_percent_of_their_mean_size": 1.8}, "RPBE against r²SCAN+rVV10": {"on_each_member's_sign": {"agree": 2, "disagree": 0}, "on_each_pair's_order": {"agree": 1, "disagree": 0}, "mean_difference": 0.715, "mean_absolute_difference_as_percent_of_the_mean_size": 63.0, "mean_absolute_difference_in_changes_between_members_as_percent_of_their_mean_size": 25.7}}}]}